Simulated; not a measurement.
{"formula": "Bi2MnTe4", "space_group": "R-3m", "property": "the elastic constants, and the bulk, shear and Young's moduli", "method": {"name": "small strains, starting from the crystal as relaxed in revTPSS", "program": "VASP 6.6.1", "run_in": "revTPSS", "as_run": ["VASP strained the relaxed crystal, in revTPSS."], "by_quantity": ["bulk modulus: revTPSS, Hill's mean"], "in_general": "The cell is strained slightly along each independent direction, its atoms are relaxed, and the elastic constants are read from the stresses, in the ground state's own method and magnetic order. The moduli are Hill's means for a dense polycrystal at 0 K. They say how a perfect crystal gives at first, and nothing of when it yields or breaks. Our DFT code, VASP or ABINIT gives the forces and stresses, and our own scripts fit the constants to them. Outside our DFT code they also relax the atoms, and they correct VASP's stress for its cutoff."}, "notes": ["VASP strained the relaxed crystal, in revTPSS."], "structure": {"cell": {"a": 4.29, "c": 41.748}, "sites": [["Bi", "6c", 0, 0, 0.421], ["Mn", "3a", 0, 0, 0], ["Te", "6c", 0, 0, 0.1297], ["Te", "6c", 0, 0, 0.2972]], "relaxed_in": "revTPSS", "starting_structure": "a measured one from the Crystallography Open Database"}, "values": {"bulk_modulus_in_GPa": 25, "shear_modulus_in_GPa": 16, "Young's_modulus_in_GPa": 40}, "notes_on_the_results": {"notes": ["Elastic constants in GPa (atoms relaxed under strains of about 1%, x along a and y in the plane of a and b, averaged over magnetic domains): C₁₁ = 60.0, C₁₂ = 18.1, C₁₃ = 14.5, C₃₃ = 27.1, C₄₄ = 16.3, C₁₄ = 6.5.", "A polycrystal, by Hill's mean: bulk modulus 24.8 GPa, shear modulus 16.0 GPa, Young's modulus 39.5 GPa, Poisson's ratio 0.23."]}, "run_times": {"this_calculation": ["The learned potential PET-OMat, finite-difference Hessian to precondition DFT's relaxation, 9 runs (14 atoms): 11 to 15 s each on 4 vCPUs, summing to 1.9 min.", "VASP, revTPSS relaxation in a fixed cell for the elastic constants, 9 runs (14 atoms, 120 k-points, spin-polarised): from 16 min (2 steps) to 48 min (3 steps) on 32 vCPUs, summing to 4.5 h.", "VASP, revTPSS single point for the elastic constants (14 atoms, 120 k-points, spin-polarised): 35 min on 16 vCPUs (AMD EPYC).", "Together these used 154 vCPU-hours."]}}